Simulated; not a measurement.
{"formula": "NaTlFe2Cl8", "space_group": "C2/m", "property": "relaxed structure and formation energy", "method": {"name": "r²SCAN+U+rVV10 (U = 2.5 eV on Fe)", "program": "our DFT code", "known_error": "On oxides and halides with a U in our tests, it missed measured formation enthalpies by 0.03 eV per atom and volumes by 2% on average. Its competing phases and elements may have used any of our builds. Put on one zero, their energies agreed within 0.13 meV per atom in nine of ten, but about one magnetic run in fifty ended in another state."}, "notes": ["A learned potential took the relaxation's first steps, and DFT finished it. No distortion of lower symmetry was looked for, except any that an order of spins or orbitals brings, so the crystal may be unstable against one.", "The values with spin–orbit coupling rest on a further run, with no atom moved and the spins started along c. All the others leave it out. In our tests on six compounds, our DFT code and VASP differed by 0.01 eV per atom on average in the coupling's effect on the formation energy.", "The hull is built from a list of measured and predicted phases of these elements, in the same method. Most of those were relaxed by a learned potential and then loosely by DFT, which in a few left the potential's cell as it was.", "The energies of the metals with a U, and of O₂, F₂ and Cl₂, each have a shift that is fitted to measured formation enthalpies.", "A label such as Cl1 counts that element's sites, in the structure's order.", "Through its 6 Cl, Na shares edges with 2 Tl, and corners with 6 Fe. Through its 6 Cl, Tl shares edges with 2 Na, and corners with 6 Fe. Through its 4 Cl, Fe shares corners with 3 Na and 3 Tl.", "The formation energy is relative to bcc Na, hcp Tl, Fe's fitted energy and Cl₂'s fitted energy.", "Our list of phases has no other structure of this formula, so none was compared.", "Its gap is called direct or indirect in the zone of the magnetic cell, which is twice as large as the crystal's primitive cell and folds its bands.", "In our tests on five chlorides and bromides, the gap in r²SCAN with a U was up to 1.5 eV too narrow.", "r²SCAN+U+rVV10 can choose the wrong magnetic order, or give one to a crystal that really has none."], "values": {"formation_energy_eV_per_atom": -1.232, "energy_above_hull_meV_per_atom": 25, "band_gap_eV": 2.59, "gap_is_direct": false, "least_direct_gap_eV": 2.61, "density_g_per_cm3": 3.03, "volume_Å3_per_atom": 28.39, "magnetic_order": "antiferromagnetic", "kind_of_order_is_decided_in_this_method": true, "net_moment_μB_per_formula_unit": 0.0, "formation_energy_with_spin_orbit_eV_per_atom": -1.215, "band_gap_with_spin_orbit_eV": 2.57, "dimensions_of_bonding": 3, "is_polar": false, "nearest_neighbours_Å": {"Fe–Cl": 2.19, "Na–Cl": 2.72, "Tl–Cl": 3.19}, "neighbours": {"Na": "6 Cl (2 at 2.72 and 4 at 2.79 Å) [NaCl₆ octahedron, angles 83 to 97°]", "Tl": "6 Cl (4 at 3.19 and 2 at 3.33 Å)", "Fe": "4 Cl (1 at 2.19, 1 at 2.20 and 2 at 2.23 Å) [FeCl₄ tetrahedron, angles 107 to 117°]", "Cl1": "1 Fe at 2.19 Å and 1 Na at 2.72 Å", "Cl2": "1 Fe at 2.20 Å and 1 Tl at 3.33 Å (Fe–Cl–Tl 134°)", "Cl3": "1 Fe at 2.23 Å, 1 Na at 2.79 Å and 1 Tl at 3.19 Å"}, "lowest_mixture_of_other_formulas": [{"formula": "TlFeCl4", "space_group": "Pnna", "share_of_atoms": 0.5, "formation_energy_eV_per_atom": -1.114, "structure_is_by_analogy": true}, {"formula": "FeCl3", "space_group": "R-3", "share_of_atoms": 0.333, "formation_energy_eV_per_atom": -1.054, "structure_is_from": "the Materials Project"}, {"formula": "NaCl", "space_group": "Fm-3m", "share_of_atoms": 0.167, "formation_energy_eV_per_atom": -2.091, "structure_is_from": "the Materials Project"}], "energy_above_that_mixture_meV_per_atom": 25}, "structure": {"cell": {"a": 10.137, "b": 7.298, "c": 9.294, "beta": 97.72}, "sites": [["Na", "2a", 0, 0, 0], ["Tl", "2c", 0, 0, 0.5], ["Fe", "4i", 0.4045, 0, 0.226], ["Cl", "4i", 0.2703, 0, 0.0202], ["Cl", "4i", 0.3132, 0, 0.4279], ["Cl", "8j", -0.033, 0.2525, 0.7727]], "relaxed_in": "r²SCAN+U+rVV10 (U = 2.5 eV on Fe)", "before_relaxation": {"source": "a calculated one from the Alexandria database", "space_group": "C2/m", "cell": {"a": 11.07, "b": 7.497, "c": 9.518, "beta": 92.78}, "sites": [["Na", "2a", 0, 0, 0], ["Tl", "2c", 0, 0, 0.5], ["Fe", "4i", 0.378, 0, 0.2279], ["Cl", "4i", 0.2562, 0, 0.0395], ["Cl", "4i", 0.2859, 0, 0.4272], ["Cl", "8j", 0.004, 0.2583, 0.7752]]}}, "notes_on_the_results": {"notes": ["Occupations of the d shells' natural orbitals, out of 1 for each spin, with U = 2.5 eV on Fe: Fe, majority 1.00 × 4, 0.99 and minority 0.25, 0.23 × 2, 0.13, 0.12."]}, "run_times": {"relaxation_and_ground_state": ["The learned potential PET-OMat, first guess at the structure, which DFT may not use (12 atoms): 10 s on 4 vCPUs (AMD EPYC).", "Our DFT code, r²SCAN+U+rVV10 single point, 8 runs (12 atoms): from 10 s (36 k-points, spin-polarised, light settings) to 19 s (30 k-points, spin-polarised) on 4 vCPUs, summing to 2.0 min.", "Our DFT code, r²SCAN+U+rVV10 single point, 16 runs (spin-polarised, light settings): from 8 s (24 atoms, 12 k-points) to 19 s (24 atoms, 24 k-points) on 16 vCPUs (Intel Xeon), summing to 3.0 min.", "Our DFT code, r²SCAN+U+rVV10 relaxation, 6 runs (spin-polarised): from 9 s (12 atoms, 30 k-points, 2 steps) to 58 s (24 atoms, 64 k-points, 2 steps) on 16 vCPUs (Intel Xeon), summing to 2.8 min.", "Our DFT code, r²SCAN+U+rVV10 single point with band energies, 4 runs (24 atoms, spin-polarised): from 24 s (12 k-points, bands at 12 k-points) to 57 s (64 k-points, bands at 52 k-points) on 16 vCPUs (Intel Xeon), summing to 3.2 min.", "Our DFT code, r²SCAN+U+rVV10+SOC single point with band energies (24 atoms, 12 k-points, bands at 12 k-points): 41 s on 16 vCPUs (Intel Xeon).", "Together these used 2.7 vCPU-hours."]}}